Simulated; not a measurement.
{"series": "A free film of a compound in the phase wurtzite (P6₃mc) with (10-10) faces, 6 layers of cations thick, in a 2×1 cell, at its crystal's own lattice, with 1 × (NH3 taken up) on each face of the cell", "what_changes": "the compound", "about": "These values are gathered from the members' own records, and the series may have further members that aren't given here. A pair of members is compared in the methods that have both. The methods disagree on it if two put it in opposite orders, each by more than any stated margin, and it's otherwise too close to tell if one is within that margin. Signs are counted likewise. A percentage is null where the mean size is within the margin. Agreement between methods doesn't show that they're right.", "quantities": [{"quantity": "the mean surface energy of its two faces, against free NH3 at 0 K, in J/m²", "methods_and_checks": ["Single points, in VASP unless another code is named, on r²SCAN+rVV10 structures that the learned potential PET-MAD searched, at 0 K with static nuclei. One-shot HSE06 is HSE06's energy and levels on r²SCAN+rVV10's orbitals, without self-consistency. r²SCAN+rVV10's adsorption energies of water, with no vibrations, against 10 heats measured on oxides' powders: 39% off on average (our mark is 25%), and 10 are too large in size; the changes between them are 59% off (mark 50%), and 26 of 33 go the right way. This missed our marks. r²SCAN+rVV10's adsorption energies of water and ammonia, with no vibrations, against 6 from thermal desorption off single faces of TiO2 and MgO: 24% off on average (our mark is 25%), and 5 are too large in size; the changes between them are 40% off (mark 50%), and 6 of 6 go the right way. This met our marks. r²SCAN+rVV10's surface energies with water, against 7 measured on powders: 62% off on average (our mark is 25%), and 0 are too large in size; the changes between them are 92% off (mark 50%), and 13 of 17 go the right way. This missed our marks. A search with twice the effort, from another seed, found a lower form, by over 0.02 J/m², in 3 of 34 films with an ending or moved ions that keep their phase. The largest gain was 0.09 J/m², or 8% of their mean surface energy. The records give the forms so found, but a film with no such start may have missed as much."], "members": [{"member": "AlN", "r²SCAN+rVV10": 1.259, "r²SCAN": 1.139, "PBEsol": 1.067, "LDA": 1.04, "one-shot HSE06": 1.136}, {"member": "GaN", "r²SCAN+rVV10": 1.031, "r²SCAN": 0.877, "PBEsol": 0.812, "LDA": 0.809, "one-shot HSE06": 0.84}, {"member": "ZnO", "r²SCAN+rVV10": 0.628, "r²SCAN": 0.517, "PBEsol": 0.385, "LDA": 0.376, "one-shot HSE06": 0.474}], "agreement": {"margin": 0.02, "all methods": {"on_each_member's_sign": {"agree": 3, "disagree": 0}, "on_each_pair's_order": {"agree": 3, "disagree": 0}}, "r²SCAN against r²SCAN+rVV10": {"on_each_member's_sign": {"agree": 3, "disagree": 0}, "on_each_pair's_order": {"agree": 3, "disagree": 0}, "mean_difference": -0.128, "mean_absolute_difference_as_percent_of_the_mean_size": 13.2, "mean_absolute_difference_in_changes_between_members_as_percent_of_their_mean_size": 6.8}, "PBEsol against r²SCAN+rVV10": {"on_each_member's_sign": {"agree": 3, "disagree": 0}, "on_each_pair's_order": {"agree": 3, "disagree": 0}, "mean_difference": -0.218, "mean_absolute_difference_as_percent_of_the_mean_size": 22.4, "mean_absolute_difference_in_changes_between_members_as_percent_of_their_mean_size": 8.1}, "LDA against r²SCAN+rVV10": {"on_each_member's_sign": {"agree": 3, "disagree": 0}, "on_each_pair's_order": {"agree": 3, "disagree": 0}, "mean_difference": -0.231, "mean_absolute_difference_as_percent_of_the_mean_size": 23.7, "mean_absolute_difference_in_changes_between_members_as_percent_of_their_mean_size": 5.2}, "one-shot HSE06 against r²SCAN+rVV10": {"on_each_member's_sign": {"agree": 3, "disagree": 0}, "on_each_pair's_order": {"agree": 3, "disagree": 0}, "mean_difference": -0.156, "mean_absolute_difference_as_percent_of_the_mean_size": 16.0, "mean_absolute_difference_in_changes_between_members_as_percent_of_their_mean_size": 10.8}}}, {"quantity": "the film's energy over the compound's usual crystal, against free NH3 at 0 K, in meV per cation", "methods_and_checks": ["Single points, in VASP unless another code is named, on r²SCAN+rVV10 structures that the learned potential PET-MAD searched, at 0 K with static nuclei. One-shot HSE06 is HSE06's energy and levels on r²SCAN+rVV10's orbitals, without self-consistency. r²SCAN+rVV10's adsorption energies of water, with no vibrations, against 10 heats measured on oxides' powders: 39% off on average (our mark is 25%), and 10 are too large in size; the changes between them are 59% off (mark 50%), and 26 of 33 go the right way. This missed our marks. r²SCAN+rVV10's adsorption energies of water and ammonia, with no vibrations, against 6 from thermal desorption off single faces of TiO2 and MgO: 24% off on average (our mark is 25%), and 5 are too large in size; the changes between them are 40% off (mark 50%), and 6 of 6 go the right way. This met our marks. r²SCAN+rVV10's surface energies with water, against 7 measured on powders: 62% off on average (our mark is 25%), and 0 are too large in size; the changes between them are 92% off (mark 50%), and 13 of 17 go the right way. This missed our marks. A search with twice the effort, from another seed, found a lower form, by over 0.02 J/m², in 3 of 34 films with an ending or moved ions that keep their phase. The largest gain was 0.09 J/m², or 8% of their mean surface energy. The records give the forms so found, but a film with no such start may have missed as much."], "members": [{"member": "AlN", "r²SCAN+rVV10": 201.9, "r²SCAN": 182.6, "PBEsol": 171.0, "LDA": 166.7, "one-shot HSE06": 182.1}, {"member": "GaN", "r²SCAN+rVV10": 177.1, "r²SCAN": 150.7, "PBEsol": 139.6, "LDA": 139.0, "one-shot HSE06": 144.3}, {"member": "ZnO", "r²SCAN+rVV10": 109.8, "r²SCAN": 90.3, "PBEsol": 67.3, "LDA": 65.7, "one-shot HSE06": 82.8}], "agreement": {"margin": 3.0, "all methods": {"on_each_member's_sign": {"agree": 3, "disagree": 0}, "on_each_pair's_order": {"agree": 3, "disagree": 0}}, "r²SCAN against r²SCAN+rVV10": {"on_each_member's_sign": {"agree": 3, "disagree": 0}, "on_each_pair's_order": {"agree": 3, "disagree": 0}, "mean_difference": -21.7, "mean_absolute_difference_as_percent_of_the_mean_size": 13.3, "mean_absolute_difference_in_changes_between_members_as_percent_of_their_mean_size": 7.7}, "PBEsol against r²SCAN+rVV10": {"on_each_member's_sign": {"agree": 3, "disagree": 0}, "on_each_pair's_order": {"agree": 3, "disagree": 0}, "mean_difference": -37.0, "mean_absolute_difference_as_percent_of_the_mean_size": 22.7, "mean_absolute_difference_in_changes_between_members_as_percent_of_their_mean_size": 12.6}, "LDA against r²SCAN+rVV10": {"on_each_member's_sign": {"agree": 3, "disagree": 0}, "on_each_pair's_order": {"agree": 3, "disagree": 0}, "mean_difference": -39.1, "mean_absolute_difference_as_percent_of_the_mean_size": 24.0, "mean_absolute_difference_in_changes_between_members_as_percent_of_their_mean_size": 9.7}, "one-shot HSE06 against r²SCAN+rVV10": {"on_each_member's_sign": {"agree": 3, "disagree": 0}, "on_each_pair's_order": {"agree": 3, "disagree": 0}, "mean_difference": -26.5, "mean_absolute_difference_as_percent_of_the_mean_size": 16.3, "mean_absolute_difference_in_changes_between_members_as_percent_of_their_mean_size": 14.1}}}, {"quantity": "the film's gap, in eV", "methods_and_checks": ["Single points, in VASP unless another code is named, on r²SCAN+rVV10 structures that the learned potential PET-MAD searched, at 0 K with static nuclei. One-shot HSE06 is HSE06's energy and levels on r²SCAN+rVV10's orbitals, without self-consistency. The crystals' ionisation energies in HSE06, one-shot or self-consistent, against 9 from photoemission on oxides and GaN: 7% off on average (our mark is 10%), and 3 are too large in size; the changes between them are 71% off (mark 50%), and 24 of 27 go the right way. This missed our marks. A search with twice the effort, from another seed, found a lower form, by over 0.02 J/m², in 3 of 34 films with an ending or moved ions that keep their phase. The largest gain was 0.09 J/m², or 8% of their mean surface energy. The records give the forms so found, but a film with no such start may have missed as much. With hydrogen on the faces, the levels depend on which of several nearly tied arrangements is lowest. In 33 of our first 94 watered films with several forms, those within 0.1 eV of each other differed by over 0.5 eV in the vacuum's step, and by up to 1.9 eV, or 30% of an ionisation energy. One-shot gaps are wider than self-consistent ones by 10% in TiO2, 32% in CeO2, and within 5% of them in our other compounds that had both."], "members": [{"member": "AlN", "r²SCAN+rVV10": 3.07, "one-shot HSE06": 3.73}, {"member": "GaN", "r²SCAN+rVV10": 2.31, "one-shot HSE06": 3.2}, {"member": "ZnO", "r²SCAN+rVV10": 1.31, "one-shot HSE06": 2.65}], "agreement": {"margin": 0.05, "one-shot HSE06 against r²SCAN+rVV10": {"on_each_member's_sign": {"agree": 3, "disagree": 0}, "on_each_pair's_order": {"agree": 3, "disagree": 0}, "mean_difference": 0.963, "mean_absolute_difference_as_percent_of_the_mean_size": 43.2, "mean_absolute_difference_in_changes_between_members_as_percent_of_their_mean_size": 38.6}}}, {"quantity": "the crystal's ionisation energy through the film's faces, as their mean, in eV", "methods_and_checks": ["Single points, in VASP unless another code is named, on r²SCAN+rVV10 structures that the learned potential PET-MAD searched, at 0 K with static nuclei. One-shot HSE06 is HSE06's energy and levels on r²SCAN+rVV10's orbitals, without self-consistency. The crystals' ionisation energies in HSE06, one-shot or self-consistent, against 9 from photoemission on oxides and GaN: 7% off on average (our mark is 10%), and 3 are too large in size; the changes between them are 71% off (mark 50%), and 24 of 27 go the right way. This missed our marks. A search with twice the effort, from another seed, found a lower form, by over 0.02 J/m², in 3 of 34 films with an ending or moved ions that keep their phase. The largest gain was 0.09 J/m², or 8% of their mean surface energy. The records give the forms so found, but a film with no such start may have missed as much. With hydrogen on the faces, the levels depend on which of several nearly tied arrangements is lowest. In 33 of our first 94 watered films with several forms, those within 0.1 eV of each other differed by over 0.5 eV in the vacuum's step, and by up to 1.9 eV, or 30% of an ionisation energy. One-shot gaps are wider than self-consistent ones by 10% in TiO2, 32% in CeO2, and within 5% of them in our other compounds that had both."], "members": [{"member": "AlN", "r²SCAN+rVV10": 4.51, "one-shot HSE06": 5.07}, {"member": "GaN", "r²SCAN+rVV10": 5.4, "one-shot HSE06": 5.94}, {"member": "ZnO", "r²SCAN+rVV10": 4.07, "one-shot HSE06": 5.13}], "agreement": {"margin": 0.05, "one-shot HSE06 against r²SCAN+rVV10": {"on_each_member's_sign": {"agree": 3, "disagree": 0}, "on_each_pair's_order": {"agree": 2, "disagree": 1}, "mean_difference": 0.72, "mean_absolute_difference_as_percent_of_the_mean_size": 15.5, "mean_absolute_difference_in_changes_between_members_as_percent_of_their_mean_size": 39.1}}}, {"quantity": "the energy of the change from the bare film, against free NH3 at 0 K, in eV for each (NH3 taken up)", "methods_and_checks": ["Single points, in VASP unless another code is named, on r²SCAN+rVV10 structures that the learned potential PET-MAD searched, at 0 K with static nuclei. One-shot HSE06 is HSE06's energy and levels on r²SCAN+rVV10's orbitals, without self-consistency. r²SCAN+rVV10's adsorption energies of water, with no vibrations, against 10 heats measured on oxides' powders: 39% off on average (our mark is 25%), and 10 are too large in size; the changes between them are 59% off (mark 50%), and 26 of 33 go the right way. This missed our marks. r²SCAN+rVV10's adsorption energies of water and ammonia, with no vibrations, against 6 from thermal desorption off single faces of TiO2 and MgO: 24% off on average (our mark is 25%), and 5 are too large in size; the changes between them are 40% off (mark 50%), and 6 of 6 go the right way. This met our marks. r²SCAN+rVV10's surface energies with water, against 7 measured on powders: 62% off on average (our mark is 25%), and 0 are too large in size; the changes between them are 92% off (mark 50%), and 13 of 17 go the right way. This missed our marks. A search with twice the effort, from another seed, found a lower form, by over 0.02 J/m², in 3 of 34 films with an ending or moved ions that keep their phase. The largest gain was 0.09 J/m², or 8% of their mean surface energy. The records give the forms so found, but a film with no such start may have missed as much."], "members": [{"member": "AlN", "r²SCAN+rVV10": -2.663, "r²SCAN": -2.519, "PBEsol": -2.478, "LDA": -2.741, "one-shot HSE06": -2.366}, {"member": "GaN", "r²SCAN+rVV10": -2.196, "r²SCAN": -2.061, "PBEsol": -1.977, "LDA": -2.283, "one-shot HSE06": -1.963}, {"member": "ZnO", "r²SCAN+rVV10": -1.393, "r²SCAN": -1.259, "PBEsol": -1.288, "LDA": -1.589, "one-shot HSE06": -1.122}], "agreement": {"margin": 0.03, "all methods": {"on_each_member's_sign": {"agree": 3, "disagree": 0}, "on_each_pair's_order": {"agree": 3, "disagree": 0}}, "r²SCAN against r²SCAN+rVV10": {"on_each_member's_sign": {"agree": 3, "disagree": 0}, "on_each_pair's_order": {"agree": 3, "disagree": 0}, "mean_difference": 0.138, "mean_absolute_difference_as_percent_of_the_mean_size": 6.6, "mean_absolute_difference_in_changes_between_members_as_percent_of_their_mean_size": 0.8}, "PBEsol against r²SCAN+rVV10": {"on_each_member's_sign": {"agree": 3, "disagree": 0}, "on_each_pair's_order": {"agree": 3, "disagree": 0}, "mean_difference": 0.17, "mean_absolute_difference_as_percent_of_the_mean_size": 8.1, "mean_absolute_difference_in_changes_between_members_as_percent_of_their_mean_size": 9.0}, "LDA against r²SCAN+rVV10": {"on_each_member's_sign": {"agree": 3, "disagree": 0}, "on_each_pair's_order": {"agree": 3, "disagree": 0}, "mean_difference": -0.12, "mean_absolute_difference_as_percent_of_the_mean_size": 5.8, "mean_absolute_difference_in_changes_between_members_as_percent_of_their_mean_size": 9.3}, "one-shot HSE06 against r²SCAN+rVV10": {"on_each_member's_sign": {"agree": 3, "disagree": 0}, "on_each_pair's_order": {"agree": 3, "disagree": 0}, "mean_difference": 0.267, "mean_absolute_difference_as_percent_of_the_mean_size": 12.8, "mean_absolute_difference_in_changes_between_members_as_percent_of_their_mean_size": 5.0}}}, {"quantity": "the mean surface stress, in N/m", "methods_and_checks": ["Single points, in VASP unless another code is named, on r²SCAN+rVV10 structures that the learned potential PET-MAD searched, at 0 K with static nuclei. One-shot HSE06 is HSE06's energy and levels on r²SCAN+rVV10's orbitals, without self-consistency. It hasn't been checked against measurements. A search with twice the effort, from another seed, found a lower form, by over 0.02 J/m², in 3 of 34 films with an ending or moved ions that keep their phase. The largest gain was 0.09 J/m², or 8% of their mean surface energy. The records give the forms so found, but a film with no such start may have missed as much."], "members": [{"member": "AlN", "r²SCAN+rVV10": 0.94}, {"member": "GaN", "r²SCAN+rVV10": -0.79}, {"member": "ZnO", "r²SCAN+rVV10": -0.48}]}, {"quantity": "the polar shift in the film's middle, as a percentage of the crystal's", "methods_and_checks": ["Single points, in VASP unless another code is named, on r²SCAN+rVV10 structures that the learned potential PET-MAD searched, at 0 K with static nuclei. One-shot HSE06 is HSE06's energy and levels on r²SCAN+rVV10's orbitals, without self-consistency. It hasn't been checked against measurements. A search with twice the effort, from another seed, found a lower form, by over 0.02 J/m², in 3 of 34 films with an ending or moved ions that keep their phase. The largest gain was 0.09 J/m², or 8% of their mean surface energy. The records give the forms so found, but a film with no such start may have missed as much. With hydrogen on the faces, the levels depend on which of several nearly tied arrangements is lowest. In 33 of our first 94 watered films with several forms, those within 0.1 eV of each other differed by over 0.5 eV in the vacuum's step, and by up to 1.9 eV, or 30% of an ionisation energy."], "members": [{"member": "AlN", "r²SCAN+rVV10": 100.0}, {"member": "GaN", "r²SCAN+rVV10": 100.0}, {"member": "ZnO", "r²SCAN+rVV10": 100.0}]}]}